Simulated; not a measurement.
{"molecule": "Zr(NH2)4", "what": "How tetraamidozirconium ionises, takes up an electron and breaks into ions, in the gas", "formula": "H8N4Zr", "ligands": {"NH2": "amido"}, "about": "Each species is calculated as one molecule in vacuum, in its lowest form found. Molecules are chosen to fill series, and some have never been made.", "series": ["The ions of M(NH2)4, in the gas", "The ions of Zr(NH2)3X, in the gas", "The ions of ZrX4, in the gas", "The ions of ZrF₄₋ₙ(NH2)ₙ, in the gas", "The ions of ZrCl₄₋ₙ(NH2)ₙ, in the gas", "The ions of Zr(NH2)ₙ, in the gas", "The ions of Zr(NH2)₄₋ₙ(NMe2)ₙ, in the gas", "Ions by the loss of NH2 from M(NH2)4, in the gas", "Ions by the loss of NH2 from Zr(NH2)3X, in the gas", "Ions by the loss of X from Zr(NH2)3X, in the gas", "Ions by the loss of X from ZrX4, in the gas", "Ions by the loss of NH2 from ZrCl₄₋ₙ(NH2)ₙ, in the gas", "Ions by the loss of NH2 from Zr(NH2)ₙ, in the gas", "Ions by the loss of NH2 from Zr(NH2)₄₋ₙ(NMe2)ₙ, in the gas"], "method": {"program": "PySCF 2.15.1, with density fitting. Our own code converges most of its orbitals, by direct minimisation, moves the atoms, and does some of its sums in a faster order.", "structures": "Relaxed in ωB97X-D3(BJ) and def2-TZVP (def2-SVP on C and H past 12 atoms), with core potentials beyond Kr, and with diffuse s and p functions for an anion. Differences of its forces gave the harmonic vibrations. Hirshfeld's charges and spins rest on spherical, spin-restricted Hartree–Fock atoms in their ground configurations, with fractional fillings.", "search": "A neutral's shapes, conformers and spins were searched with the learned potential OrbMol-v2, and then with DFT. Each ion was relaxed in its likely spins, first in def2-SVP, from the neutral's structure, from forms that the potential proposed and, with up to 8 atoms, from stretched and bent ones. It's the lowest form that any start reached, even if its bonds changed. Other isomers weren't searched for, and may lie lower.", "energies": "Differences of single points on those structures, with all electrons and scalar relativity (X2C), in x2c-TZVPPall with diffuse s, p and d functions (on H, x2c-TZVPall with a diffuse s). Each electronic state is the lowest found in ωB97X-D3(BJ), and the other methods start from it. Open shells are unrestricted, and so is a singlet where that was found to lower it. The main method is ωB97M-V, whose VV10 term is added after convergence, and B2GP-PLYP is a double hybrid. Each species has the spin that is lowest in ωB97M-V, unless all three other functionals put another lower. PBE0, and r²SCAN more so, tend to spread a hole or an extra electron too widely, which makes such ions too stable. An anion counts only if it holds its electron, in ωB97M-V and at its own structure, since the energy of one that doesn't depends on the basis.", "CCSD(T)": "On BHandHLYP's determinant of the same state, in x2c-QZVPPall with diffuse s to f functions (on H, x2c-TZVPPall with diffuse s and p). The empty orbitals are cut to the natural ones with fillings over about 10⁻⁴, and MP2 adds the rest. The valence is correlated, with the outer core of groups 1 to 12 and the filled d shell of groups 13 and 14. It isn't extrapolated to a complete basis.", "shared_terms": "Every method's value includes the same spin–orbit shift, from two-component X2C with Boettger's screening, in a split-valence basis, with 30% exact and 70% non-collinear Slater exchange, whose spin part is scaled where a transition metal's spin would otherwise change. In tests that scaling itself lowered a state by up to 0.14 eV (2% of an ionisation energy), and which states had it isn't recorded. The shift can also miss much of a degenerate level's lowering, which matters most in small radicals of heavy metals. Adiabatic values and thresholds are for 0 K, with the same unscaled zero-point energies. Vertical ones have none. An affinity is positive where the anion lies below the neutral.", "neutrals_whose_search_was_refined_in_PBE0-D3(BJ)_in_dft": ["Zr(NH2)4", "Zr(NH2)3", "NH2"]}, "checks_against_measurements": ["On 24 measured vertical ionisation energies of transition metals' compounds (d⁰ and d¹⁰ halides and oxides, metallocenes and two carbonyls), ωB97M-V is off by a mean of 0.22 eV (2.3%), which passes the limit of 5% that was set beforehand, as do its trends. It had no case like this one, so this counts as unchecked.", "On 23 measured adiabatic ionisation energies of transition metals' compounds (small oxides, carbonyls, Cp compounds and three monofluorides), ωB97M-V is off by a mean of 0.22 eV (2.9%), which passes the limit of 5% that was set beforehand, as do its trends. It had no case like this one, so this counts as unchecked.", "On 16 measured thresholds of dissociative ionisation (of halomethanes, three hydrides and three carbonyls), ωB97M-V is off by a mean of 0.25 eV (2.1%), which passes the limit of 3% that was set beforehand, as do its trends. It had no case like this one, so this counts as unchecked.", "Vertical affinities and the other thresholds have no check of their own."], "check_of_the_search": "120 of these molecules, of up to 25 atoms, were drawn at random and calculated again from other starts, with twice the search. Of 63 main-group ones, 59 kept their ionisation energies and adiabatic affinity within 0.05 eV (about 0.5% of an ionisation energy), and in 1 a value changed by over 0.2 eV or only one search found the ion. Of 57 with a transition metal, 54 kept their ionisation energies and adiabatic affinity within 0.05 eV (about 0.5% of an ionisation energy), and in none a value changed by over 0.2 eV or only one search found the ion.", "check_in_a_second_code": "Psi4 1.11 repeated ωB97M-V's single points for 56 small molecules drawn at random, from its own first guess and with no search for the electronic state. Of 99 adiabatic ionisation energies and affinities, 88 agree within 0.02 eV (about 0.2% of an ionisation energy, or 1% of an affinity), and 9 differ by over 0.1 eV. In 8 of those Psi4's total energies are the higher, as they would be if it stopped in a higher state. The median difference is 0.3 meV. ", "ionisation": {"vertical_ionisation_energy": {"eV": {"ωB97M-V": 8.99, "PBE0-D3(BJ)": 8.48, "r²SCAN-D4": 8.14, "B2GP-PLYP-D3(BJ)": 8.85, "CCSD(T)": 8.99}, "agreement": "They agree on its sign, and span 0.85 eV (9% of ωB97M-V's).", "of_which_eV": {"spin–orbit": -0.01}}, "adiabatic_ionisation_energy": {"eV": {"ωB97M-V": 8.14, "PBE0-D3(BJ)": 7.91, "r²SCAN-D4": 7.78, "B2GP-PLYP-D3(BJ)": 8.09, "CCSD(T)": 8.17}, "agreement": "They agree on its sign, and span 0.39 eV (5% of ωB97M-V's).", "of_which_eV": {"zero-point": 0.02, "spin–orbit": 0.0}}, "the_ion's_relaxation_from_the_neutral's_structure_in_ωB97M-V_eV": -0.88, "the_orbital_that_is_emptied_in_ωB97M-V": {"percent_on": {"N 2p": 95}, "rms_radius_Å": 2.0, "without_that_electron_it_is_a": "doublet"}}, "attachment": {"notes": ["At the neutral's structure, Zr(NH2)4⁻ isn't bound in these calculations, so no vertical affinity is given.", "No form of Zr(NH2)4⁻ was found that holds its electron and lies less than 1 eV above Zr(NH2)4, in ωB97X-D3(BJ) and without zero-point energy."]}, "breaking": {"a_threshold_is": "The least energy that an electron has to bring, for two parts at rest in their lowest forms. An ion can appear later than that, since no barrier or rate of breaking is calculated, and attachment happens only at the molecule's resonances, which aren't calculated either. A negative threshold means that the step gives out energy. To break a bond into neutrals or an ion pair, an electron usually has to excite the molecule first, which can take several eV more than the energy given. Only the breaks that are listed were calculated, and another, such as one within a ligand or the loss of H2 or HX, may need less.", "breaks": [{"parts": [{"species": "Zr(NH2)3", "name": "triamidozirconium", "spins": {"Zr(NH2)3": "doublet", "Zr(NH2)3⁺": "singlet", "Zr(NH2)3⁻": "singlet"}, "in_ωB97M-V_eV": {"adiabatic ionisation energy": 5.72, "adiabatic electron affinity": 0.08}}, {"species": "NH2", "name": "amino radical", "spins": {"NH2": "doublet", "NH2⁺": "triplet", "NH2⁻": "singlet"}, "in_ωB97M-V_eV": {"adiabatic ionisation energy": 11.11, "adiabatic electron affinity": 0.67}}], "thresholds": [{"bond dissociation energy at 0 K": "Zr(NH2)4 → Zr(NH2)3 + NH2", "eV": {"ωB97M-V": 4.27, "PBE0-D3(BJ)": 4.1, "r²SCAN-D4": 4.02, "B2GP-PLYP-D3(BJ)": 4.26, "CCSD(T)": 4.25}, "agreement": "They agree on its sign, and span 0.25 eV (6% of ωB97M-V's).", "of_which_eV": {"zero-point": -0.15, "spin–orbit": 0.0}}, {"dissociative ionisation": "e⁻ + Zr(NH2)4 → Zr(NH2)3⁺ + NH2 + 2 e⁻", "eV": {"ωB97M-V": 9.99, "PBE0-D3(BJ)": 9.82, "r²SCAN-D4": 9.76, "B2GP-PLYP-D3(BJ)": 9.99, "CCSD(T)": 10.07}, "agreement": "They agree on its sign, and span 0.31 eV (3% of ωB97M-V's).", "of_which_eV": {"zero-point": -0.07, "spin–orbit": 0.0}, "dissociation_energy_of_Zr(NH2)4⁺_into_these_in_ωB97M-V_eV": 1.85}, {"dissociative ionisation": "e⁻ + Zr(NH2)4 → Zr(NH2)3 + NH2⁺ + 2 e⁻", "eV": {"ωB97M-V": 15.38, "PBE0-D3(BJ)": 15.19, "r²SCAN-D4": 15.1, "B2GP-PLYP-D3(BJ)": 15.34, "CCSD(T)": 15.38}, "agreement": "They agree on its sign, and span 0.28 eV (2% of ωB97M-V's).", "of_which_eV": {"zero-point": -0.21, "spin–orbit": 0.0}, "dissociation_energy_of_Zr(NH2)4⁺_into_these_in_ωB97M-V_eV": 7.23}, {"dissociative attachment": "e⁻ + Zr(NH2)4 → Zr(NH2)3⁻ + NH2", "eV": {"ωB97M-V": 4.19, "PBE0-D3(BJ)": 4.07, "r²SCAN-D4": 4.03, "B2GP-PLYP-D3(BJ)": 4.06, "CCSD(T)": 3.95}, "agreement": "They agree on its sign, and span 0.24 eV (6% of ωB97M-V's).", "of_which_eV": {"zero-point": -0.22, "spin–orbit": 0.0}}, {"dissociative attachment": "e⁻ + Zr(NH2)4 → Zr(NH2)3 + NH2⁻", "eV": {"ωB97M-V": 3.6, "PBE0-D3(BJ)": 3.56, "r²SCAN-D4": 3.48, "B2GP-PLYP-D3(BJ)": 3.61, "CCSD(T)": 3.53}, "agreement": "They agree on its sign, and span 0.13 eV (4% of ωB97M-V's).", "of_which_eV": {"zero-point": -0.16, "spin–orbit": 0.0}}, {"ion pair": "e⁻ + Zr(NH2)4 → Zr(NH2)3⁺ + NH2⁻ + e⁻", "eV": {"ωB97M-V": 9.32, "PBE0-D3(BJ)": 9.28, "r²SCAN-D4": 9.23, "B2GP-PLYP-D3(BJ)": 9.35, "CCSD(T)": 9.35}, "agreement": "They agree on its sign, and span 0.12 eV (1% of ωB97M-V's).", "of_which_eV": {"zero-point": -0.08, "spin–orbit": 0.0}}]}], "notes": ["In ωB97M-V the lowest dissociative ionisation here is e⁻ + Zr(NH2)4 → Zr(NH2)3⁺ + NH2 + 2 e⁻, at 9.99 eV. It's the lowest in the other methods too.", "In ωB97M-V the lowest dissociative attachment here is e⁻ + Zr(NH2)4 → Zr(NH2)3 + NH2⁻, at 3.60 eV. It's the lowest in the other methods too."]}, "structures": [{"species": "Zr(NH2)4", "spin": "singlet", "in_ωB97X-D3(BJ)": {"parts": [{"part": "Zr", "count": 1, "Hirshfeld_charge_e": 0.77}, {"part": "NH2", "count": 4, "distances_Å": {"Zr–N": 2.051}, "Hirshfeld_charge_e": -0.19}], "angles_degrees": {"N–Zr–N": [108, 110]}, "zero_point_energy_eV": 2.648, "atoms_Å": "Zr 0.000 0.000 0.000; N 1.085 1.001 -1.424; H 1.362 0.601 -2.312; H 1.492 1.924 -1.348; N 0.685 -1.931 0.100; H 1.663 -2.189 0.054; H 0.132 -2.776 0.129; N 0.219 0.916 1.822; H -0.280 1.752 2.102; H 0.767 0.592 2.608; N -1.990 0.013 -0.498; H -2.741 -0.162 0.158; H -2.395 0.257 -1.392"}}, {"species": "Zr(NH2)4⁺", "spin": "doublet", "⟨S²⟩_in_ωB97M-V": 0.76, "starts_relaxed": {"by the learned potential": 34, "by DFT": 2}, "in_ωB97X-D3(BJ)": {"parts": [{"part": "Zr", "count": 1, "Hirshfeld_charge_e": 0.9, "Hirshfeld_spin": -0.01}, {"part": "NH2", "count": 2, "distances_Å": {"Zr–N": 2.001}, "Hirshfeld_charge_e": -0.08, "Hirshfeld_spin": 0.01}, {"part": "NH2", "count": 1, "distances_Å": {"Zr–N": 2.01}, "Hirshfeld_charge_e": -0.06, "Hirshfeld_spin": 0.09}, {"part": "NH2", "count": 1, "distances_Å": {"Zr–N": 2.278}, "Hirshfeld_charge_e": 0.32, "Hirshfeld_spin": 0.89}], "angles_degrees": {"N–Zr–N": [94, 102, 103, 117]}, "zero_point_energy_eV": 2.669, "atoms_Å": "Zr 0.000 0.000 0.000; N 0.814 1.053 -1.494; H 1.244 0.667 -2.330; H 0.936 2.061 -1.523; N 0.389 -1.961 0.067; H 0.774 -2.519 -0.689; H 0.305 -2.564 0.881; N -0.234 0.944 1.760; H -0.174 1.947 1.915; H -0.381 0.502 2.663; N -2.217 0.040 -0.519; H -2.908 -0.664 -0.245; H -2.705 0.791 -1.013"}}], "run_times": ["ωB97X-D3(BJ) relaxations of a neutral species, with its vibrations, and its single points in four functionals and with spin–orbit coupling, and its ions at that structure, its Hartree–Fock orbitals and its dipole in small fields, in PySCF (13 atoms): 537 s on 8 vCPUs (AMD EPYC).", "CCSD(T) in a quadruple-zeta basis, in PySCF, 8 runs (10 to 13 atoms): 116 to 1,779 s each on 16 vCPUs (AMD EPYC, Intel Xeon).", "search over the ions' shapes, conformers and spins, with the learned potential OrbMol-v2, 3 runs (3 to 13 atoms): 16 to 85 s each on 4 vCPUs (AMD EPYC).", "ωB97X-D3(BJ) relaxations of a cation, with its vibrations, and its single points in four functionals and with spin–orbit coupling, in PySCF (13 atoms): 862 s on 8 vCPUs (Intel Xeon).", "ωB97X-D3(BJ) relaxations of an anion, in PySCF (13 atoms): 477 s on 8 vCPUs (AMD EPYC).", "ωB97X-D3(BJ) relaxations of a neutral species, with its vibrations, and its single points in four functionals and with spin–orbit coupling, and its ions at that structure, its Hartree–Fock orbitals and its dipole in small fields, in PySCF, 2 runs (3 to 10 atoms): 36 to 826 s each on 4 vCPUs (AMD EPYC).", "ωB97X-D3(BJ) relaxations of a cation, with its vibrations, and its single points in four functionals and with spin–orbit coupling, in PySCF, 2 runs (3 to 10 atoms): 22 to 504 s each on 4 vCPUs (AMD EPYC).", "ωB97X-D3(BJ) relaxations of an anion, with its vibrations, and its single points in four functionals and with spin–orbit coupling, in PySCF, 2 runs (3 to 10 atoms): 26 to 953 s each on 4 vCPUs (AMD EPYC).", "CCSD(T) in a quadruple-zeta basis, in PySCF, 3 runs (3 atoms): 9 to 10 s each on 4 vCPUs (AMD EPYC)."]}